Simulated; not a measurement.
{"formula": "Ca6RuO8", "space_group": "Fm-3m", "property": "magnetic ground state among collinear orders", "method": {"name": "r²SCAN", "program": "dft", "known_error": "On insulators without a U in our tests, it told rightly whether a magnet has a net moment or is an antiferromagnet in 124 of 135, missed measured ordered moments by 0.4 μB on average, and gave an order to 9 of 22 that really have none."}, "notes": ["The moments are spins alone, and a site's is that within a sphere whose radius is about 0.4 of its atom's shortest bond. That holds only a third to three quarters of a 4d or 5d ion's spin.", "A label such as O2 counts that element's sites, in the structure's order."], "caution": "Some of these results are doubtful; see the notes after them.", "values": {"magnetic_order": "antiferromagnetic", "kind_of_order_is_decided_in_this_method": true, "net_moment_μB_per_formula_unit": 0.0, "site_moments_μB": {"Ru": [1.18, -1.18], "O2": [0.12, -0.12, 0.03, -0.03]}, "list_of_orders_from_another_structure_or_filling": [{"order": "the ground state's order (spins opposed in 2/3 of the Ru–Ru pairs at 6.66 Å)", "energy_meV_per_magnetic_atom": -91}, {"order": "spins opposed in half of the Ru–Ru pairs at 6.66 Å", "energy_meV_per_magnetic_atom": -22}, {"order": "parallel spins", "energy_meV_per_magnetic_atom": 0}, {"order": "no moments", "energy_meV_per_magnetic_atom": 629}]}, "structure": {"cell": {"a": 9.432}, "sites": [["Ca", "24d", 0, 0.25, 0.25], ["Ru", "4a", 0, 0, 0], ["O", "8c", 0.25, 0.25, 0.25], ["O", "24e", 0.2182, 0, 0]], "relaxed_in": "r²SCAN", "starting_structure": "a calculated one, made by putting other elements into a structure from the Materials Project or the Crystallography Open Database and relaxing it with the learned potential PET-OMat"}, "ground_state": {"method": "r²SCAN", "program": "dft", "energy_above_hull_meV_per_atom": 10}, "notes_on_the_results": {"notes": ["By their coarse meshes of k-points, the list's energies can be several meV off.", "Spins are opposed in 2/3 of the Ru–Ru pairs at 6.67 Å and in none at 9.43 Å. The spins form alternating (100) layers, 4.7 Å apart.", "This is the lowest state found from eight collinear starts. The list's distances and energies, per Ru, are from rougher runs with fewer k-points, on the structure to which parallel spins first relaxed. With the two compared states relaxed and with the full k-points, this state lies 5.5 meV per Ru below parallel spins. In the list, the states at −22, 0 and +629 are metals.", "The starting structure's symmetry leaves electrons in a partly filled degenerate level, which this order's lower symmetry splits. Parallel spins weren't found with the same distortion, so the small difference between the two may hold more than a coupling of the spins.", "In its magnetic order, a distortion strains the crystal by up to 0.5% and shifts atoms by up to 0.05 Å, which is averaged out in the structure that is given. Before that averaging, Ru has 6 O (2 at 2.00 and 4 at 2.09 Å).", "The list is from before parallel spins gained 150 meV per Ru, so its differences hold much of that gain, and aren't couplings of the spins.", "Without a U, the gap in r²SCAN of a compound with moments on an open d shell can be several times too narrow.", "The ground state leaves out spin–orbit coupling, which is strong on Ru, and can change or remove the moments, and with them the order and any gap."]}}